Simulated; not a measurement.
{"formula": "Sr2PdTiO6", "space_group": "I4/m", "property": "phonon spectrum", "method": {"name": "harmonic phonons by finite displacements in r²SCAN", "program": "Our DFT code for the forces and phonopy 4.13 for the interpolation, with our own scripts for the force constants and sums", "known_error": "In our tests of r²SCAN, 11 of 136 crystals with a measured structure had an imaginary mode, and in 7 crystals whose lowest mode was at 20i to 73i cm⁻¹, VASP's lay within 9 cm⁻¹ of it."}, "notes": ["The LO–TO splitting is from Born charges and ε∞ found by perturbation theory in our DFT code with r²SCAN.", "The zone's boundary is listed only where a wave doubles the cell.", "A negative frequency is an imaginary one.", "Wavevectors q are in the reciprocal axes of the conventional cell."], "caution": "Some of these results are doubtful; see the notes after them.", "structure": {"cell": {"a": 5.511, "c": 7.886}, "sites": [["Sr", "4d", 0, 0.5, 0.25], ["Pd", "2a", 0, 0, 0], ["Ti", "2b", 0, 0, 0.5], ["O", "4e", 0, 0, 0.2524], ["O", "8h", 0.2202, 0.2856, 0]], "relaxed_in": "r²SCAN", "starting_structure": "a calculated one, made by putting other elements into a structure from the Materials Project or the Crystallography Open Database and relaxing it with the learned potential PET-OMat"}, "values": {"has_imaginary_modes": true, "most_imaginary_frequency_cm-1": -25, "most_imaginary_at": "q = (1/4, 1/4, 0)", "highest_frequency_cm-1": 814, "optical_frequencies_at_gamma_cm-1": [-15, -15, 145, 145, 146, 146, 152, 167, 167, 249, 249, 250, 277, 277, 301, 353, 353, 354, 375, 382, 382, 542, 546, 546, 649, 657, 785], "frequencies_at_zone_boundary_cm-1": {"q = (1/2, 1/2, 0)": [-12, 98, 107, 112, 114, 140, 153, 170, 171, 215, 252, 254, 272, 279, 283, 291, 294, 301, 304, 314, 355, 360, 392, 417, 537, 542, 545, 651, 713, 778], "q = (1/2, 0, 1/2)": [93, 99, 105, 112, 118, 129, 177, 184, 186, 196, 216, 227, 252, 271, 286, 294, 304, 321, 335, 351, 354, 368, 412, 440, 572, 588, 650, 652, 744, 793], "q = (0, 0, 1)": [101, 101, 105, 105, 108, 111, 163, 163, 222, 224, 244, 244, 253, 255, 255, 286, 286, 310, 310, 318, 364, 364, 391, 410, 537, 541, 541, 658, 718, 777]}, "dispersion_cm-1": {"(ζ, 0, 0)": {"ζ = 0": [-15, -15, 0, 0, 0, 145, 145, 146, 152, 160, 167, 167, 249, 250, 272, 277, 301, 352, 353, 354, 375, 382, 382, 416, 542, 546, 649, 657, 740, 785], "ζ = 1/12*": [-21, 22, 24, 37, 44, 143, 145, 147, 151, 158, 168, 173, 252, 255, 271, 280, 301, 349, 351, 352, 375, 382, 385, 417, 544, 547, 649, 658, 741, 787], "ζ = 1/2*": [92, 92, 101, 121, 124, 135, 164, 177, 187, 206, 209, 222, 262, 286, 292, 304, 318, 323, 327, 339, 363, 365, 417, 419, 561, 588, 631, 653, 741, 814], "ζ = 1": [101, 101, 105, 105, 108, 111, 163, 163, 222, 224, 244, 244, 253, 255, 255, 286, 286, 310, 310, 318, 364, 364, 391, 410, 537, 541, 541, 658, 718, 777]}, "(ζ, ζ, 0)": {"ζ = 0": [-15, -15, 0, 0, 0, 145, 145, 146, 152, 160, 167, 167, 249, 250, 272, 277, 301, 352, 353, 354, 375, 382, 382, 416, 542, 546, 649, 657, 740, 785], "ζ = 1/8*": [-32, 57, 67, 67, 80, 140, 142, 144, 150, 163, 171, 187, 263, 269, 273, 287, 300, 338, 347, 348, 376, 384, 388, 409, 547, 549, 641, 661, 754, 793], "ζ = 1/4": [-25, 78, 87, 118, 126, 130, 141, 148, 163, 173, 181, 224, 267, 267, 278, 291, 293, 305, 334, 337, 368, 377, 401, 420, 539, 544, 628, 652, 735, 785], "ζ = 1/2": [-12, 98, 107, 112, 114, 140, 153, 170, 171, 215, 252, 254, 272, 279, 283, 291, 294, 301, 304, 314, 355, 360, 392, 417, 537, 542, 545, 651, 713, 778]}, "(0, 0, ζ)": {"ζ = 0": [-15, -15, 0, 0, 0, 145, 145, 146, 146, 152, 167, 176, 249, 249, 277, 277, 301, 349, 353, 353, 375, 382, 382, 424, 546, 546, 649, 657, 747, 785], "ζ = 1/12*": [-17, -17, 14, 30, 30, 144, 144, 147, 147, 151, 165, 178, 249, 249, 277, 277, 301, 346, 352, 352, 375, 382, 382, 423, 545, 545, 647, 657, 749, 784], "ζ = 1/2*": [71, 71, 99, 120, 120, 131, 143, 143, 154, 162, 162, 208, 253, 253, 273, 282, 282, 309, 339, 339, 378, 378, 394, 410, 543, 543, 596, 657, 756, 775], "ζ = 1": [101, 101, 105, 105, 108, 111, 163, 163, 222, 224, 244, 244, 253, 255, 255, 286, 286, 310, 310, 318, 364, 364, 391, 410, 537, 541, 541, 658, 718, 777]}}, "density_of_states": {"bin_width_cm-1": 50, "percent_of_modes": [1, 6, 15, 11, 8, 13, 14, 7, 6, 0, 3, 5, 3, 2, 3, 3, 1], "percent_imaginary": 0.1}, "mean_frequency_cm-1": null, "zero_point_energy_meV_per_atom": null, "vibrational_entropy_J_per_K_mol_atoms": null, "isochoric_heat_capacity_J_per_K_mol_atoms": null}, "ground_state": {"method": "r²SCAN", "program": "our DFT code", "energy_above_hull_meV_per_atom": 4, "magnetic_order": "none"}, "notes_on_the_results": {"notes": ["The force constants are from frozen waves at 4 distinct wavevectors, on a superlattice that is at least 11 Å across. One more wave was calculated, where the interpolation was imaginary.", "There are imaginary modes at 3 of the 5 wavevectors that were calculated. The lowest calculated mode is 25i cm⁻¹ at q = (1/4, 1/4, 0). It has 79% of its kinetic energy on O and 19% on Sr. O moves furthest. So the crystal would probably distort at 0 K, unless zero-point motion prevents it. Heat can make such a structure stable, which harmonic phonons can't show.", "The optical frequencies at Γ are without the shift of the longitudinal modes, which takes none above the highest.", "The sums over the modes don't count as values, since they need every mode to be real. With every imaginary mode taken as a real one of the same size, the sums over the zone give a mean frequency of 321 cm⁻¹, a zero-point energy of 59.7 meV per atom, and at 298 K an entropy of 21.7 and a heat capacity of 20.0 J/(K·mol of atoms). The lowest gap in the spectrum runs from 440 to 537 cm⁻¹.", "The dispersion's lines are in the reciprocal axes of the conventional cell, and run from Γ up to the wave that doubles the primitive cell. A point with * is interpolated, which is least sure for the lowest branches, and can make a real mode imaginary. At ζ = 0 the longitudinal modes have their shift for that direction. A mode with * that lies below the lowest calculated one may be the interpolation's own error. Here the interpolation may well make the lowest modes too soft.", "The remaining notes are on the crystal's structure and ground state.", "In our tests on compounds of Rh, Ir, Pd, Pt or Au with oxygen or a halogen, so narrow a gap in r²SCAN was typically 45 to 65% narrower than HSE06's, which may itself be too wide."]}, "run_times": {"this_property": ["Our DFT code, r²SCAN single point, 14 runs (10 atoms): from 12 s (6×6×6 k-mesh) to 37 s (200 k-points) on 4 vCPUs (AMD EPYC), summing to 7.0 min.", "Our DFT code, r²SCAN single point, 43 runs: from 11 s (20 atoms, 108 k-points) to 40 s (40 atoms, 50 k-points) on 16 vCPUs (AMD EPYC), summing to 14 min.", "Our DFT code, r²SCAN DFPT permittivity and Born charges with their ground state (10 atoms, 6×6×6 k-mesh, further k-points of its own for the field's response): 21 s on 16 vCPUs (AMD EPYC).", "phonopy, phonon spectrum and thermal properties from given force constants (10 atoms): 4 s on 4 vCPUs (AMD EPYC).", "phonopy, phonon density of states from given force constants (10 atoms): 3 s on 4 vCPUs (AMD EPYC).", "phonopy, phonon dispersion from given force constants (10 atoms): 1 s on 4 vCPUs (AMD EPYC).", "Together these used 4.4 vCPU-hours."]}}